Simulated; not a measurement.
{"formula": "Sc3Ti2TaN6", "space_group": "C2/m", "property": "optical response and colour of a metal", "method": {"name": "r²SCAN", "program": "dft", "known_error": "In our tests on 21 metals, its reflectance near 633 nm missed the measured one by 4 percentage points in the median, but by 19 to 28 in copper, TiN and AuAl₂, and in an earlier test by 38 in VN."}, "notes": ["The spectrum is that of independent particles, without local fields or spin–orbit coupling. The free electrons' damping isn't calculated, but taken as 0.1 eV. The transitions between bands are smeared by 0.1 eV, and their lifetimes, which would smooth peaks and dips, are left out.", "A reflectance is a flat surface's at normal incidence, and the colour is that of its mirror reflection in daylight. They and ε are means over polarisations. The film is free-standing and has that mean ε, and the sunlight is AM1.5G. The sphere is far smaller than the wavelength, and a value for a range is a mean over photon energy. The dip is the lowest clear local minimum from 390 to 750 nm, and its place is only rough.", "The lowest plasmon is taken as the first energy at which ε₁ rises through zero with an ε₂ under 2, or under 5 if that zero is sharp. The strongest peak of energy loss can lie far higher. Over 8 eV ε₁ often grazes zero, so the plasmon can be many eV wide, and another zero could have counted. Its energy hasn't been tested against measurement."], "values": {"unscreened_plasma_energy_of_free_electrons_eV": 5.72, "least_unscreened_plasma_energy_over_polarisations_eV": 5.31, "polarisation_of_plasmon_and_onset": "in the direction in which the crystal conducts best", "lowest_plasmon_eV": 13.96, "interband_onset_eV": null, "reflectance_percent": {"450 nm": 17, "550 nm": 45, "633 nm": 71, "650 nm": 73}, "permittivity_at_633_nm": {"ε1": -5.6, "ε2": 3.5}, "dip_in_reflectance": {"wavelength_nm": 410, "reflectance_percent": 15}, "interband_ε2": {"0.5 eV": 37, "0.75 eV": 8.1, "1 eV": 12, "1.25 eV": 13, "1.5 eV": 6.1, "2 eV": 3.0, "3 eV": 2.8, "5 eV": 5.4}, "plasmonic_quality_−ε1/ε2_at_633_nm": 1.6, "colour_CIELAB": {"L*": 74, "a*": 13, "b*": 42, "C*": 44}, "sunlight_absorbed_by_an_opaque_piece_percent": 35, "daylight_through_a_10_nm_film_percent": 70, "width_of_hyperbolic_range_eV": 0.0, "absorption_of_a_small_sphere_in_water_um2_per_um3": {"400 to 700 nm": 40, "700 to 1350 nm": 4.6}, "mean_interband_ε2_from_800_to_2500_nm": 13}, "structure": {"cell": {"a": 5.343, "b": 9.257, "c": 5.393, "beta": 109.27}, "sites": [["Sc", "2a", 0, 0, 0], ["Sc", "4g", 0, 0.3317, 0], ["Ti", "4h", 0, 0.167, 0.5], ["Ta", "2d", 0, 0.5, 0.5], ["N", "4i", 0.2462, 0, 0.7386], ["N", "8j", 0.2462, 0.3332, 0.7382]], "relaxed_in": "r²SCAN", "starting_structure": "a calculated one from the Alexandria database"}, "ground_state": {"method": "r²SCAN", "program": "dft", "energy_above_hull_meV_per_atom": 35, "magnetic_order": "none"}, "notes_on_the_results": {"notes": ["The free electrons' plasma energy is 5.72 eV (6.0 at 7° from a, 5.9 along b and 5.3 nearly perpendicular to the ab plane). The plasmon is given for light polarised in the direction in which the crystal conducts best. That polarisation's ε₁ first rises through zero at 2.47 eV, but with an ε₂ of 2.7 that is too damped to count as a plasmon. With such a loss a zero counts only if its width is under a fifth of its energy, and this one's width is 0.84 eV. The lowest zero that is sharp, or has little loss, is the plasmon at 13.96 eV.", "Up to 8 eV, the mean ε₂ of the transitions between bands has a local peak of 21 at 1.1 eV. For light polarised in the direction in which the crystal conducts best, the ε₂ of the transitions between bands is already over 1 at 0.3 eV, the lowest energy that is looked at, so no onset is given. A clear window, in which it stays under 1 just above the plasmon, is looked for only where the plasmon lies under 5 eV.", "At 633 nm, by axis, ε is −6.0 + 5.7i perpendicular to the ab plane, −5.5 + 2.4i along b and −5.4 + 2.4i along a. Depending on the polarisation, the reflectance runs from 63 to 75%, a contrast of 12 points.", "Between 0.5 and 5 eV, a small sphere of it in water absorbs with its most prominent peak at 2.12 eV, where its cross-section for each volume is 80 μm² per μm³ and ε is −3.3 + 2.3i for the polarisation that absorbs most. The sphere's plasmon needs ε₁ near −3.5 and a small ε₂.", "From 7.81 eV to 8 eV, the highest that is looked at, ε₁ is negative for one polarisation and positive for another, and that is the widest of several such stretches. But to count as hyperbolic it has to be larger in size than ε₂ in both, and no such range is 0.05 eV wide. Within that stretch it comes nearest at 7.99 eV, where ε is −0.45 + 7.5i along b and 0.87 + 7.4i nearly perpendicular to the ab plane."]}, "run_times": {"this_property": ["r²SCAN single point with independent-particle optics (12 atoms, 8×8×8 k-mesh, 126 bands, k·p interpolation between the k-points): 60 s on 16 vCPUs (AMD EPYC)."]}}